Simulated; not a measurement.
{"title": "On bare rutile TiO₂(110), TaF₅ converts the oxide: one Ti atom leaves with F ligands, and the rest of the reagent stays", "sort": "conversion", "process": "A model of a step in thermal atomic layer etching. Materials and reagents are varied systematically, so this pair needn't be a known or workable etch.", "surface": "bare rutile TiO₂(110). The reacting atom is one of the top Ti atoms, chosen for its low coordination. It starts with 5 O as neighbours.", "notation": "Each energy is that of its equation's right side less the left, so it's negative where energy is released. What isn't in square brackets is a gas.", "series": [{"series": "On oxides, TaF₅ converts the oxide: a metal atom leaves with F ligands, and the rest of the reagent stays", "what_changes": "the surface", "here": "bare rutile TiO₂(110)"}, {"series": "On the (110) face of a rutile dioxide, TaF₅ converts the oxide: a metal atom leaves with F ligands, and the rest of the reagent stays", "what_changes": "the compound", "here": "TiO₂"}, {"series": "On bare rutile TiO₂(110), a reagent converts the oxide: one Ti atom leaves with F ligands, and the rest of the reagent stays", "what_changes": "the reagent", "here": "TaF₅"}], "method": {"slab": "The slab was cut from the bulk crystal, with 3 trilayers, of which the lowest is held. Its back has split water, which stands in for the crystal below. For this record DFT relaxed all but the 54 held atoms of the slab's 126 (Ti₃₆H₁₂O₇₈), in a periodic cell of 10.97 by 10.97 Å at 72° (1.15 nm²) that is 30 Å high.", "dft": "Plane-wave PAW DFT in our DFT code, with a cutoff of 570 eV (around which the plane waves fade out), the Γ point alone, Gaussian smearing of 0.02 eV and a dipole correction. Each gas is one molecule in a box, at the same cutoff. Structures were converged on r²SCAN+rVV10's own forces, to 0.03 eV/Å unless a doubt says otherwise, by our optimiser, in which a learned potential only chooses the next point. Each energy is then a single point with a search for lower electronic states, magnetic ones included. The values in HSE06-D3(BJ), rev-vdW-DF2, RPBE and ωB97M-V are such single points on r²SCAN+rVV10's structures, and not those methods' own minima or saddles. RPBE has no dispersion term, so can put a state that dispersion binds, as it does a large adsorbed molecule, far too high. The values on a finer k-mesh are single points on the same structures.", "search": "Each changed surface was searched with the potential PET-MAD-S 1.6, learned from r²SCAN without spin, with D3(BJ) added, in 432 relaxations from random starts, short hot dynamics, ligands placed anew and hops of anions. Only forms in which every ligand is whole and bonded to some metal atom or the new centre, and no other metal atom has moved by over 1.6 Å, were counted. Those counts include a deeper search, from new starts and with more moves of anions, for the surface with 1 Ta in place of its Ti atom, and 1 F adsorbed. Molecules' shapes and spins were searched with the learned potential OrbMol-v2. DFT relaxed the lowest one or few of each, and its own lowest is given. A lower form may exist."}, "known_errors": ["This sort of step hasn't been checked against measurements on surfaces.", "A search with twice the effort and another seed led DFT to a form of one of the changed surfaces over 0.1 eV lower in 11 of 46 repeated cases (by up to 1.33 eV). Those repeats were made without any deeper search. On halides, slabs with 1.5 to 2.1 times the atoms changed 12 cases' energies by 0.076 eV on average (2.1% of their mean size), and by at most 0.22. VASP, on the same structures and where it found the same total moments, changed 26 cases' energies by 0.035 eV on average (1.3% of their mean size), and by at most 0.18. A finer k-mesh changed 24 cases' energies by 0.007 eV on average (0.2% of their mean size), and by at most 0.08.", "With two or more ligands on the atom, one search alone can miss a far lower form. ", "Molecules and crystals passed our check of the changes between like cases, against measured or tabulated enthalpies, which include the vibrations that these energies lack. r²SCAN+rVV10's mean errors, with their shares of the enthalpies' mean size, were 0.17 eV (5%) for 19 sublimations of halides, 0.10 eV (9%) for 13 gaseous dimers and adducts, 0.31 eV (33%) for 9 gas reactions that each exchange two to four F for Cl (half of it from InF₃ alone) and 0.33 eV (35%) for 4 reactions that form gaseous acetylacetonates. In the first two groups its values mostly lie above the enthalpies. On r²SCAN+rVV10's structures the four shares were 4, 8, 50 and 52% in HSE06-D3(BJ); 11, 10, 39 and 46% in rev-vdW-DF2; 43, 42, 41 and 53% in RPBE; 4, 5, 35 and 24% in ωB97M-V.", "Energies are electronic ones, extrapolated to no smearing, with no zero-point, thermal or entropy terms and no spin–orbit coupling. They hold for this slab and coverage, and the slab's size wasn't varied for this case.", "These are differences between minima. No barrier was calculated, nor any decomposition of the ligands, and each gas is the one written molecule, though some would condense or form larger ones.", "A conversion counts from the free reagent and the bare surface, so it includes the binding of all that stays. The merely adsorbed reagent may lie far lower, so a negative value doesn't show that the oxide is etched."], "doubts": ["Some of these results are doubtful; see the notes after them."], "values": [{"quantity": "energy of the conversion", "definition": "[the starting surface] + TaF₅ → [the surface with 1 Ta in place of its Ti atom, and 1 F adsorbed] + TiF₄", "eV": {"r²SCAN+rVV10": -0.75, "HSE06-D3(BJ)": -0.84, "rev-vdW-DF2": -0.68, "RPBE": -0.39, "ωB97M-V": -0.89, "r²SCAN+rVV10 on a finer k-mesh": -0.76}, "agreement": "The 4 methods with dispersion agree on the sign, and span 0.21 eV, or 28% of r²SCAN+rVV10's value. RPBE, without dispersion, has the same sign as r²SCAN+rVV10."}], "states": {"about": "All of these are r²SCAN+rVV10's, unless a key names another method. An atom's number is its place in the cell, and a bonded neighbour is any atom within about 1.3 times the sum of the covalent radii. A slab's gap and edges are those of the whole thin slab at its k-points, surface states and underside included, so they aren't the material's own. Where a molecule has no bound empty level, its LUMO is a state of its box. The dipole is the whole cell's, and is positive where its positive end is on top. Numbers differ from state to state. Positions are those of the reacting atom, its ligands and their bonded neighbours, or of the atoms around a vacancy, with the vacuum along +z.", "each": [{"state": "the starting surface", "formula": "Ti₃₆H₁₂O₇₈", "bonded_neighbours_Å": {"Ti98": "O86 1.79, O110 1.94, O109 1.94, O119 1.94, O118 1.94"}, "bonds_that_tie_it_to_the_surface_Å": {"Ti98": [1.79, 1.94, 1.94, 1.94, 1.94]}, "bader_charges_e": {"Ti98": 2.33}, "gap_eV": {"r²SCAN+rVV10": 2.27, "HSE06-D3(BJ)": 3.43}, "band_edges_from_the_vacuum_eV": {"r²SCAN+rVV10": {"highest_filled": -7.53, "lowest_empty": -5.26}, "HSE06-D3(BJ)": {"highest_filled": -8.27, "lowest_empty": -4.84}}, "dipole_e_Å": -0.52, "positions_Å": "O86 2.40 1.74 12.84; Ti98 2.40 1.73 14.64; O109 0.49 1.84 14.97; O110 2.87 3.58 14.97; O118 1.93 -0.13 14.95; O119 4.31 1.62 14.95"}, {"state": "TaF₅", "formula": "TaF₅", "bonded_neighbours_Å": {"Ta1": "F2 1.84, F5 1.84, F3 1.84, F6 1.88, F4 1.88"}, "bader_charges_e": {"Ta1": 3.21, "F6": -0.66}}, {"state": "the surface with 1 Ta in place of its Ti atom, and 1 F adsorbed", "formula": "TaTi₃₅H₁₂O₇₈F", "other_starts_relaxed_by_dft_lie_higher_by_eV": [0.12, 0.46, 0.47], "bonded_neighbours_Å": {"Ta126": "F127 1.86, O118 1.97, O117 1.97, O109 1.98, O108 1.98, O86 2.10"}, "bonds_that_tie_it_to_the_surface_Å": {"Ta126": [1.97, 1.97, 1.98, 1.98, 2.1]}, "ligands'_bonds_to_metal_atoms_Å": ["F: F127–Ta126 1.86"], "bader_charges_e": {"Ta126": 3.1, "F127": -0.65}, "gap_eV": {"r²SCAN+rVV10": 2.27, "HSE06-D3(BJ)": 3.43}, "band_edges_from_the_vacuum_eV": {"r²SCAN+rVV10": {"highest_filled": -7.75, "lowest_empty": -5.47}, "HSE06-D3(BJ)": {"highest_filled": -8.51, "lowest_empty": -5.08}}, "dipole_e_Å": -0.65, "positions_Å": "O86 2.40 1.73 12.90; O108 0.44 1.83 14.91; O109 2.90 3.63 14.91; O117 1.90 -0.18 14.89; O118 4.38 1.63 14.89; Ta126 2.41 1.72 15.01; F127 2.42 1.70 16.87"}, {"state": "TiF₄", "formula": "TiF₄", "bonded_neighbours_Å": {"Ti1": "F4 1.75, F5 1.75, F3 1.75, F2 1.75"}, "bader_charges_e": {"Ti1": 2.42, "F2": -0.61, "F3": -0.61, "F4": -0.61, "F5": -0.61}, "homo_lumo_gap_eV": {"r²SCAN+rVV10": 6.94, "HSE06-D3(BJ)": 8.61}, "positions_Å": "Ti1 8.33 8.39 7.97; F2 8.55 6.69 8.29; F3 8.80 9.32 9.37; F4 6.65 8.70 7.60; F5 9.32 8.85 6.60"}]}, "notes_on_the_results": {"doubts": ["Binding on this face swings with the number of layers. On the bare slab, split water is bound about 0.1 eV (8%) more strongly than the mean for six and seven layers, and NH₃ within 2% of it. The slab's highest filled level lies in its lower half, about 0.3 eV inside the upper half's gap."]}, "run_times": ["r²SCAN+rVV10 relaxation in our DFT code, with the learned potential PET-MAD choosing the steps, 5 runs (126 to 127 atoms): 57 to 191 s each on 16 vCPUs (AMD EPYC, Intel Xeon).", "r²SCAN+rVV10 single point in our DFT code, with a search for lower electronic states, 7 runs (126 to 127 atoms): 87 to 564 s each on 16 vCPUs (AMD EPYC, AMD EPYC 9755, Intel Xeon 6975P-C, Intel Xeon Platinum 8488C).", "search for low forms with the learned potential PET-MAD and D3(BJ), 4 runs (127 to 129 atoms): 1,175 to 6,318 s each on 16 vCPUs (AMD EPYC, Intel Xeon).", "search for low forms with the learned potential PET-MAD and D3(BJ) (126 atoms): 2,694 s on 32 vCPUs (AMD EPYC).", "rev-vdW-DF2 single point in our DFT code, with a search for lower electronic states, 2 runs (126 to 127 atoms): 41 to 80 s each on 16 vCPUs (AMD EPYC, Intel Xeon).", "RPBE single point in our DFT code, with a search for lower electronic states, 2 runs (126 to 127 atoms): 26 to 89 s each on 16 vCPUs (AMD EPYC, Intel Xeon).", "HSE06-D3(BJ) single point in our DFT code, with a search for lower electronic states (126 atoms): 19 s on one H200.", "ωB97M-V single point in our DFT code, with a search for lower electronic states, 2 runs (126 to 127 atoms): 35 to 40 s each on one H100.", "search for a molecule's low forms with the learned potential OrbMol-v2, 2 runs (5 to 6 atoms): 13 s each on 8 vCPUs (AMD EPYC, Intel Xeon).", "r²SCAN+rVV10 relaxation of a molecule in our DFT code, with the learned potential OrbMol-v2 choosing the steps, 2 runs (5 to 6 atoms): 35 to 56 s each on 16 vCPUs (AMD EPYC, Intel Xeon).", "r²SCAN+rVV10 single point of a molecule in our DFT code, with a search for lower electronic states, 4 runs (5 to 6 atoms): 60 to 120 s each on 8 vCPUs (AMD EPYC, Intel Xeon).", "rev-vdW-DF2 single point of a molecule in our DFT code, with a search for lower electronic states, 2 runs (5 to 6 atoms): 22 to 32 s each on 8 vCPUs (AMD EPYC).", "RPBE single point of a molecule in our DFT code, with a search for lower electronic states, 2 runs (5 to 6 atoms): 13 to 19 s each on 8 vCPUs (AMD EPYC).", "HSE06-D3(BJ) single point of a molecule in our DFT code, with a search for lower electronic states (6 atoms): 132 s on 16 vCPUs (Intel Xeon).", "ωB97M-V single point of a molecule in our DFT code, with a search for lower electronic states (6 atoms): 57 s on 16 vCPUs (AMD EPYC).", "HSE06-D3(BJ) single point in our DFT code, with a search for lower electronic states (127 atoms): 36 s on one H100.", "HSE06-D3(BJ) single point of a molecule in our DFT code, with a search for lower electronic states (5 atoms): 11 s on one H200.", "ωB97M-V single point of a molecule in our DFT code, with a search for lower electronic states (5 atoms): 10 s on one H200."]}